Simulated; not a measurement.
{"material": "amorphous SiO₂/largely crystalline HfO₂ with an oxide layer of 75% La and 25% Dy", "family": "dipole layers between amorphous silica and largely crystalline hafnia", "design": {"dopant": "La", "codopant": "Dy", "share": 25}, "added_cations_1e14_per_cm2": {"Dy": 1.81, "La": 5.44}, "method": "Learned potentials made this structure. NEP89 quenched the two films, and PET-MAD relaxed them, and then, with every mass set to 25 u, melted the middle of the stack at 5000 K, held it at 3200 K for 4.5 ps, cooled it to 1400 K in 9 ps and then to 100 K, and relaxed it. r²SCAN in our DFT code at 500 eV (PAW, Γ point, dipole correction) then relaxed it for up to 12 steps, towards 0.12 eV/Å. Atoms tagged 0 stayed where the potentials put them, and those tagged 2 moved as one body. The undoped stacks' and crystalline oxides' values were calculated beforehand in our DFT code, with the same PAW files. A threshold shift is the vacuum step of a blank, which is the same stack with a layer of HfO₂, less this stack's. The learned potential is poor for open 4f shells, so it melted Y in place of Dy, and only the DFT relaxation tells the two apart. There Dy is trivalent, with its 4f electrons held in the core, so their levels are left out of the gap.", "check_against_measurements": "This method missed its check: for six elements, differences between mean shifts were 0.32 V off, where 0.25 was allowed and predicting no change gives 0.44. That supports a large change's direction, and not its size. The other quantities are unchecked. Measured with Dy alone, in other stacks: about −0.25 V from a 1 nm cap, of which an unknown share reached the interface (Van Elshocht et al., Journal of Vacuum Science and Technology B 27, 209, 2009).", "limits": "There is no silicon channel, gate metal or fixed charge, and the layer was put at the interface by hand. The potentials have no explicit long-range electrostatics. PET-MAD's energies favour large dipoles more than r²SCAN's do, so it probably exaggerates differences between layers. The slab's free faces can set its gap. The melt's height is fixed by an assumed volume for each oxide, which the added thickness mostly repeats.", "note": "This is one small glass. Its step scatters from glass to glass by 0.6 to 1.2 V, depending on the layer, so only the mean of many is a prediction. A state's shares are as our DFT code divides it among the atoms, and another division would give other shares.", "caution": "Some of these results are doubtful; see the notes after them.", "zero_of_the_shifts": "The blank only adds HfO₂ to HfO₂, which should shift nothing, yet its vacuum step lies 0.26 ± 0.05 V from that of the stack with no layer, for an unknown cause. So the zero of these shifts is unsure by about that much, and those from the blank were mostly more negative than the measured ones.", "threshold_shift_of_all_cells_V": {"mean": -0.62, "standard_error": 0.06, "cells": 127, "mean_from_the_stack_with_no_layer": -0.359}, "r2SCAN": {"vacuum_step_hafnia_less_silica_eV": -1.555, "slab_gap_eV": 4.296, "highest_filled_state_shares": {"Si": 0.01, "O": 0.95, "Hf": 0.01, "La": 0.02, "Dy": 0.01}, "lowest_empty_state_shares": {"Si": 0.0, "O": 0.41, "Hf": 0.59, "La": 0.0, "Dy": 0.0}, "threshold_shift_V": -0.377, "largest_force_left_eV_per_angstrom": 0.331, "dopants": {"Dy": {"effective_coordination_number": 5.11, "oxygen_bond_angstrom": 2.263, "share_of_its_oxygens_on_Si": 0.55, "share_of_its_oxygens_on_Hf": 0.45}, "La": {"effective_coordination_number": 4.56, "oxygen_bond_angstrom": 2.364, "share_of_its_oxygens_on_Si": 0.54, "share_of_its_oxygens_on_Hf": 0.42}}, "Si_O_Si_bridges": 41, "oxygens_on_one_Si": 14, "O_O_bonds": 0}, "structure_from_the_learned_potentials": {"cell_angstrom": [10.5, 10.5, 30.0], "elements": "Si O O O O Si Si O O O Si O Si O O Si Si O Si Si O O O O O O O Si O O Si O O O O O O O Si O Si Si O O Si O Si O O O O Si O O O O Si O O O Si O O Si O O Si O O Si Si Si O Hf Hf O O O O O O O O Hf O Hf O O O O O Hf O Hf O Hf O O O O O Hf Hf O O Hf Hf O O O O O Hf Hf O O O O Hf Hf O O O O Hf Hf O O O O Hf Hf O O Hf Hf O Hf Hf O O O Hf O La O O O O O O O Dy La La O O O La O La La O Dy", "tags": "00000101101101110010101010110010110000110110010101101101111000011010010022122212111111222121212112212111221211122211112212211211122222211221221111111111111111111111", "positions_angstrom": [[2.89, 8.423, 6.014], [7.888, 6.806, 6.362], [8.286, 2.009, 7.34], [9.665, 8.575, 5.866], [4.387, 8.602, 5.438], [9.236, 3.253, 11.417], [6.776, 9.222, 8.895], [4.515, 3.926, 10.047], [5.325, 5.404, 16.332], [8.072, 8.752, 8.031], [10.331, 7.857, 16.448], [1.632, 6.358, 11.996], [1.938, 3.24, 7.081], [7.378, 0.164, 9.531], [4.856, 7.988, 16.946], [8.004, 5.54, 9.913], [1.843, 8.073, 8.555], [3.144, 2.26, 6.601], [2.697, 7.142, 11.141], [1.388, 6.0, 6.555], [6.045, 2.052, 10.765], [4.971, 0.527, 5.848], [6.992, 7.255, 15.624], [1.742, 9.541, 5.656], [10.101, 2.029, 14.605], [8.966, 5.626, 8.55], [8.659, 6.563, 10.914], [9.956, 3.616, 14.497], [0.643, 9.047, 8.014], [0.4, 2.81, 6.776], [1.056, 2.414, 9.639], [2.182, 4.626, 6.318], [3.739, 7.922, 12.186], [9.577, 3.94, 12.847], [7.006, 9.18, 5.603], [5.868, 2.868, 6.293], [1.496, 6.551, 8.087], [10.315, 5.756, 6.258], [5.013, 7.116, 12.861], [6.443, 8.453, 10.264], [8.16, 8.385, 6.437], [7.212, 0.974, 10.946], [8.101, 4.078, 10.642], [10.125, 0.452, 6.386], [8.85, 5.644, 6.926], [5.129, 5.681, 12.1], [0.329, 9.528, 6.476], [1.966, 8.277, 10.141], [4.987, 1.571, 8.352], [1.763, 1.296, 10.496], [6.38, 5.841, 9.758], [9.874, 1.693, 7.358], [0.083, 3.35, 10.523], [6.698, 10.413, 12.051], [2.157, 7.042, 5.578], [8.742, 8.915, 11.825], [7.151, 8.867, 11.722], [3.702, 6.381, 10.094], [9.779, 9.387, 16.398], [5.635, 9.435, 7.768], [4.702, 1.822, 6.76], [6.578, 3.609, 8.654], [3.113, 8.473, 7.631], [5.43, 6.933, 15.842], [9.212, 6.961, 17.285], [1.97, 3.516, 8.666], [4.978, 5.433, 10.466], [10.328, 1.296, 8.842], [8.047, 4.34, 6.462], [5.456, 2.744, 9.445], [7.188, 3.207, 7.184], [5.518, 9.542, 6.155], [3.523, 2.125, 22.734], [0.022, 0.655, 24.127], [1.783, 7.396, 19.141], [7.018, 2.125, 22.739], [5.267, 4.612, 24.504], [5.273, 7.054, 24.555], [5.304, 8.746, 20.79], [5.274, 9.862, 24.5], [1.82, 0.8, 20.771], [6.945, 6.302, 18.753], [8.619, 8.755, 20.895], [3.499, 10.154, 20.506], [3.637, 1.014, 18.877], [0.126, 4.74, 20.354], [0.019, 4.653, 22.547], [0.017, 7.376, 22.742], [0.027, 9.904, 22.543], [8.858, 0.7, 20.322], [1.775, 9.859, 24.498], [5.172, 7.482, 19.089], [3.52, 4.654, 22.548], [3.491, 4.946, 20.43], [0.02, 2.128, 22.741], [7.048, 4.894, 20.402], [1.811, 8.756, 20.871], [3.52, 7.374, 22.744], [8.768, 4.612, 24.502], [8.905, 5.971, 20.364], [7.025, 7.372, 22.736], [1.804, 2.152, 19.142], [8.62, 7.559, 19.19], [1.402, 7.677, 16.998], [1.774, 1.801, 24.55], [3.523, 0.655, 24.125], [5.236, 2.263, 19.345], [8.766, 7.057, 24.562], [6.981, 3.588, 18.778], [10.467, 8.413, 19.151], [8.652, 3.516, 20.865], [3.526, 9.899, 22.544], [7.021, 5.906, 24.131], [8.769, 3.242, 23.029], [6.413, 7.899, 12.793], [3.458, 8.816, 18.954], [3.512, 6.262, 18.77], [10.441, 3.142, 19.054], [7.019, 0.657, 24.13], [8.77, 8.492, 23.027], [5.529, 0.468, 16.115], [1.768, 4.609, 24.503], [8.774, 9.865, 24.495], [5.336, 3.533, 20.893], [8.604, 2.216, 19.003], [1.77, 8.49, 23.026], [2.028, 10.252, 15.342], [5.253, 0.823, 20.804], [3.579, 3.55, 18.922], [5.268, 1.806, 24.557], [5.269, 3.244, 23.029], [5.273, 8.49, 23.028], [1.764, 7.051, 24.556], [7.021, 9.902, 22.546], [0.016, 5.905, 24.132], [6.99, 10.154, 20.438], [0.659, 0.512, 18.604], [1.771, 3.243, 23.027], [3.517, 5.904, 24.134], [10.472, 7.354, 14.906], [8.768, 1.805, 24.556], [7.022, 4.65, 22.548], [0.145, 10.075, 20.357], [0.824, 8.933, 12.595], [9.905, 6.787, 12.716], [1.839, 2.454, 17.106], [0.818, 5.559, 18.575], [8.713, 4.286, 15.294], [5.262, 6.037, 20.591], [8.66, 1.672, 11.399], [0.813, 4.427, 14.942], [1.811, 3.508, 20.839], [0.326, 0.926, 16.285], [2.1, 4.693, 16.778], [0.13, 10.133, 10.958], [6.776, 1.002, 18.829], [8.823, 1.491, 17.202], [7.014, 8.864, 18.789], [3.678, 10.202, 16.877], [1.787, 6.078, 20.764], [7.423, 10.154, 16.654], [2.076, 8.346, 14.275], [4.527, 7.098, 14.425], [7.574, 5.372, 16.66]]}, "structure_after_r2SCAN": {"cell_angstrom": [10.5, 10.5, 30.0], "elements": "Si O O O O Si Si O O O Si O Si O O Si Si O Si Si O O O O O O O Si O O Si O O O O O O O Si O Si Si O O Si O Si O O O O Si O O O O Si O O O Si O O Si O O Si O O Si Si Si O Hf Hf O O O O O O O O Hf O Hf O O O O O Hf O Hf O Hf O O O O O Hf Hf O O Hf Hf O O O O O Hf Hf O O O O Hf Hf O O O O Hf Hf O O O O Hf Hf O O Hf Hf O Hf Hf O O O Hf O La O O O O O O O Dy La La O O O La O La La O Dy", "tags": "00000101101101110010101010110010110000110110010101101101111000011010010022122212111111222121212112212111221211122211112212211211122222211221221111111111111111111111", "positions_angstrom": [[2.89, 8.423, 6.014], [7.888, 6.806, 6.362], [8.286, 2.009, 7.34], [9.665, 8.575, 5.866], [4.387, 8.602, 5.438], [9.208, 3.27, 11.369], [6.776, 9.222, 8.895], [4.495, 3.947, 9.953], [5.305, 4.689, 16.07], [8.072, 8.752, 8.031], [10.574, 7.031, 16.227], [1.756, 6.299, 11.913], [1.938, 3.24, 7.081], [7.305, 0.193, 9.494], [5.433, 7.289, 16.769], [7.979, 5.653, 9.866], [1.843, 8.073, 8.555], [3.144, 2.26, 6.601], [2.796, 7.126, 11.05], [1.388, 6.0, 6.555], [5.998, 2.082, 10.766], [4.971, 0.527, 5.848], [7.244, 6.18, 15.202], [1.742, 9.541, 5.656], [10.526, 1.356, 14.13], [8.966, 5.626, 8.55], [8.513, 6.821, 10.78], [10.329, 2.986, 14.337], [0.643, 9.047, 8.014], [0.4, 2.81, 6.776], [1.0, 2.406, 9.606], [2.182, 4.626, 6.318], [3.868, 7.802, 12.162], [9.763, 3.594, 12.852], [7.006, 9.18, 5.603], [5.868, 2.868, 6.293], [1.496, 6.551, 8.087], [10.315, 5.756, 6.258], [5.184, 6.998, 12.753], [6.471, 8.475, 10.288], [8.16, 8.385, 6.437], [7.152, 0.982, 10.901], [8.111, 4.292, 10.799], [10.125, 0.452, 6.386], [8.85, 5.644, 6.926], [5.331, 5.628, 11.918], [0.329, 9.528, 6.476], [2.042, 8.267, 10.141], [4.987, 1.571, 8.352], [1.715, 1.423, 10.612], [6.383, 5.879, 9.54], [9.874, 1.693, 7.358], [-0.028, 3.396, 10.385], [6.679, 10.425, 12.027], [2.157, 7.042, 5.578], [8.793, 9.056, 11.996], [7.217, 8.898, 11.717], [3.782, 6.407, 9.98], [10.078, 8.59, 16.187], [5.635, 9.435, 7.768], [4.702, 1.822, 6.76], [6.578, 3.609, 8.654], [3.113, 8.473, 7.631], [5.692, 6.176, 15.593], [9.466, 6.137, 17.058], [1.97, 3.516, 8.666], [5.032, 5.436, 10.306], [10.328, 1.296, 8.842], [8.047, 4.34, 6.462], [5.437, 2.746, 9.42], [7.188, 3.207, 7.184], [5.518, 9.542, 6.155], [3.903, 1.288, 22.5], [0.402, -0.182, 23.893], [2.144, 6.564, 18.913], [7.398, 1.288, 22.505], [5.647, 3.775, 24.27], [5.653, 6.217, 24.321], [5.674, 7.916, 20.568], [5.654, 9.025, 24.266], [2.174, -0.032, 20.547], [7.29, 5.477, 18.526], [9.01, 7.924, 20.678], [3.867, 9.322, 20.281], [3.981, 0.188, 18.682], [0.524, 3.931, 20.116], [0.399, 3.816, 22.313], [0.397, 6.539, 22.508], [0.407, 9.067, 22.309], [9.283, -0.121, 20.113], [2.155, 9.022, 24.264], [5.55, 6.675, 18.882], [3.9, 3.817, 22.315], [3.874, 4.115, 20.196], [0.4, 1.291, 22.507], [7.405, 4.05, 20.164], [2.186, 7.916, 20.633], [3.9, 6.537, 22.51], [9.148, 3.776, 24.269], [9.272, 5.12, 20.124], [7.405, 6.535, 22.502], [2.174, 1.323, 18.919], [8.981, 6.724, 18.984], [1.673, 6.848, 16.719], [2.154, 0.964, 24.317], [3.903, -0.182, 23.892], [5.616, 1.403, 19.049], [9.146, 6.22, 24.328], [7.374, 2.791, 18.491], [10.826, 7.57, 18.913], [8.998, 2.666, 20.624], [3.906, 9.062, 22.31], [7.401, 5.069, 23.897], [9.149, 2.406, 22.795], [6.507, 7.911, 12.813], [3.82, 7.996, 18.712], [3.892, 5.459, 18.548], [10.834, 2.32, 18.848], [7.399, -0.18, 23.896], [9.15, 7.655, 22.793], [5.841, 0.036, 16.327], [2.148, 3.772, 24.269], [9.154, 9.028, 24.261], [5.721, 2.674, 20.62], [9.004, 1.418, 18.815], [2.15, 7.653, 22.793], [2.358, 9.54, 15.208], [5.624, -0.015, 20.541], [3.952, 2.735, 18.668], [5.648, 0.969, 24.323], [5.649, 2.408, 22.795], [5.653, 7.654, 22.794], [2.144, 6.214, 24.323], [7.401, 9.065, 22.312], [0.396, 5.068, 23.898], [7.395, 9.336, 20.242], [1.035, -0.324, 18.347], [2.151, 2.406, 22.793], [3.897, 5.067, 23.9], [10.632, 6.519, 14.684], [9.148, 0.968, 24.322], [7.402, 3.813, 22.314], [0.525, 9.239, 20.121], [0.856, 8.739, 12.85], [9.931, 6.91, 12.472], [2.22, 1.603, 16.883], [1.222, 4.737, 18.355], [9.146, 3.328, 15.362], [5.638, 5.204, 20.374], [8.568, 1.732, 11.34], [1.234, 3.633, 14.825], [2.206, 2.683, 20.609], [0.676, 0.188, 16.062], [2.684, 3.861, 16.55], [0.244, 10.65, 12.005], [7.25, 0.211, 18.7], [9.195, 0.711, 16.972], [7.416, 8.064, 18.6], [4.01, 9.428, 16.686], [2.168, 5.26, 20.545], [7.728, 9.495, 16.54], [2.24, 7.562, 14.195], [4.74, 6.717, 14.305], [7.836, 4.51, 16.456]]}, "notes_on_the_results": {"known_limit": "Where our DFT code holds a lanthanide's 4f shell in the core, it uses pslibrary's PAW files with an added f projector. That projector was set by agreement with VASP, so a repeat in VASP isn't wholly independent. "}, "run_times": ["melt and quench of 2 cells with the learned potential PET-MAD, 64 runs (164 atoms): 2,838 to 6,521 s each on 4 vCPUs (AMD EPYC, Intel Xeon).", "r²SCAN relaxation in our DFT code, 127 runs (164 atoms): 148 to 838 s each on 16 vCPUs (AMD EPYC, Intel Xeon).", "HSE06 single point in our DFT code, 4 runs (164 atoms): 502 to 893 s each on 16 vCPUs (AMD EPYC, Intel Xeon)."]}